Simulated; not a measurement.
{"series": "Selective deposition: a molecule's loss from a layer of BuSH [butanethiol] on amorphous MoO₃ with 4.1 OH per nm² (a model of molybdenum's native oxide), by each co-reactant", "what_changes": "the co-reactant", "about": "These values are gathered from the members' own records, and the series may have further members that aren't given here. A pair of members is compared in the methods that have both. The methods disagree on it if two put it in opposite orders, each by more than any stated margin, and it's otherwise too close to tell if one is within that margin. Signs are counted likewise. A percentage is null where the mean size is within the margin. Agreement between methods doesn't show that they're right.", "quantities": [{"quantity": "the energy of the fastest reaction's top, from the reactants, in eV", "methods_and_checks": ["Each member is the first loss from one small, full layer, of a molecule from its better-held half (or of the nearest pairs, for a disulfide). A molecule's going back as it came is left out of the losses by heat. Which sorts were searched depends on what lies near those molecules, such as a proton of the face's, so a difference between members may be their packings' doing. A lower path, or another reaction altogether, may exist. Plane-wave PAW DFT on slabs in the DFT code. Learned potentials proposed the structures, r²SCAN+rVV10 converged them, and any other method is a single point on those. Energies have no zero-point terms. The fastest of the searched reactions is taken for each member, by transition-state theory at 250 °C and 10 Pa, so its sort can change along the series. No rate can exceed the gas's collisions with a site. A star marks what is bound to the surface, and an amorphous face is one small patch, whose sites may not be typical. A product can fall back until its by-product leaves, or until a further step uses it up, which is assumed to take a second. An H atom that splits off an arriving molecule on a metal is assumed not to return. This method's transition states missed our check against measurements: r²SCAN+rVV10 put 18 of 19, mostly of small molecules on silicon and metals, lower against the gas than experiments do, and was off by 0.38 eV on average (76% of their mean size, or 3.7 decades in a rate at 250 °C), and rev-vdW-DF2 by 0.30 eV (59%). A second check judged r²SCAN+rVV10's mean errors by pass marks that we fixed beforehand. Its measurements are mostly of small molecules, and its desorptions mostly of weakly bound ones, near 200 K. The 55 free-energy barriers to desorption from metals were 22% off, mostly too high, which passes, but is no better than guessing one value for all (rev-vdW-DF2 was 30% off, mostly too low, and misses). Without Au and Ag r²SCAN+rVV10's error is 32%, which would miss. The 31 on bare oxides and graphite were 18% off, which passes (rev-vdW-DF2 was 29% off, and misses). The 20 prefactors of desorption were 1.5 decades off, mostly too high, which only just passes, but is no better than guessing one value for all. The 16 free-energy barriers to a first reaction on metals were 26% off, mostly too low, which misses (rev-vdW-DF2 was 26% off, mostly too low, and misses). The 14 free-energy barriers to a layer's decomposition on metals were 51% off, mostly too high, which misses, and is no better than guessing one value for all (rev-vdW-DF2 was 50% off, and misses). The worst was four times too high, in a perfect layer that left its fragments no free site, and 3 more layers gave no value. The 10 chances that a precursor reacts at a collision were 4.2 decades off, too high in 8, which misses, and is no better than guessing one value for all (rev-vdW-DF2 was 4.0 decades off, too high in 8, and misses). About half of those references are our estimates from the dose that saturates a face, whereas the calculation is for its best site. The 12 chances that H₂ or CH₄ reacts at a collision with a metal were 1.6 decades off, too high in 12, which passes (rev-vdW-DF2 was 1.0 decades off, too high in 10, and passes). The 43 full layers' densities were 27% off, which misses. On metals the outcome was right for 42 of 43 molecules that react on heating, and 18 of 27 that leave whole, which misses. Another 5 of its slowest cases hadn't ended. No rate was checked for a precursor of Mo, Ru or Hf, on a native oxide, or for any precursor on a layer. These are calculated steps on ideal slabs, and no forecast of whether or where a film grows, even where the methods agree. A rule that we built on such steps called 22 of 50 published cases of selective deposition rightly (44%), where always saying “no selectivity” gets 25."], "members": [{"member": "H₂ [hydrogen]", "note": "C₄H₉S* + H₂ → BuSH + H*. Its top is the highest structure on the lowest way through all that DFT's search calculated, and may be no true saddle. Its top has no imaginary vibration among the atoms that were moved, so it's very flat, or needs more of the face to move. Where a top has no imaginary vibration, its softest one is taken as the reaction's. D3's coefficients for Mo switch near these structures, by a step of about 0.18 eV for each such atom, so HSE06-D3(BJ)'s values are less sure. The layer is crowded, in that its weakest molecule gains up to 0.3 eV less than a lone one in r²SCAN+rVV10. Any one molecule's loss can relieve that, so a fast loss may only thin the layer.", "r²SCAN+rVV10": 1.27, "rev-vdW-DF2": 1.34, "optB88-vdW": 1.31, "HSE06-D3(BJ)": 1.34}]}, {"quantity": "the fastest reaction's barrier from the bound molecule, in eV", "methods_and_checks": ["Each member is the first loss from one small, full layer, of a molecule from its better-held half (or of the nearest pairs, for a disulfide). A molecule's going back as it came is left out of the losses by heat. Which sorts were searched depends on what lies near those molecules, such as a proton of the face's, so a difference between members may be their packings' doing. A lower path, or another reaction altogether, may exist. Plane-wave PAW DFT on slabs in the DFT code. Learned potentials proposed the structures, r²SCAN+rVV10 converged them, and any other method is a single point on those. Energies have no zero-point terms. The fastest of the searched reactions is taken for each member, by transition-state theory at 250 °C and 10 Pa, so its sort can change along the series. No rate can exceed the gas's collisions with a site. A star marks what is bound to the surface, and an amorphous face is one small patch, whose sites may not be typical. A product can fall back until its by-product leaves, or until a further step uses it up, which is assumed to take a second. An H atom that splits off an arriving molecule on a metal is assumed not to return. This method's transition states missed our check against measurements: r²SCAN+rVV10 put 18 of 19, mostly of small molecules on silicon and metals, lower against the gas than experiments do, and was off by 0.38 eV on average (76% of their mean size, or 3.7 decades in a rate at 250 °C), and rev-vdW-DF2 by 0.30 eV (59%). A second check judged r²SCAN+rVV10's mean errors by pass marks that we fixed beforehand. Its measurements are mostly of small molecules, and its desorptions mostly of weakly bound ones, near 200 K. The 55 free-energy barriers to desorption from metals were 22% off, mostly too high, which passes, but is no better than guessing one value for all (rev-vdW-DF2 was 30% off, mostly too low, and misses). Without Au and Ag r²SCAN+rVV10's error is 32%, which would miss. The 31 on bare oxides and graphite were 18% off, which passes (rev-vdW-DF2 was 29% off, and misses). The 20 prefactors of desorption were 1.5 decades off, mostly too high, which only just passes, but is no better than guessing one value for all. The 16 free-energy barriers to a first reaction on metals were 26% off, mostly too low, which misses (rev-vdW-DF2 was 26% off, mostly too low, and misses). The 14 free-energy barriers to a layer's decomposition on metals were 51% off, mostly too high, which misses, and is no better than guessing one value for all (rev-vdW-DF2 was 50% off, and misses). The worst was four times too high, in a perfect layer that left its fragments no free site, and 3 more layers gave no value. The 10 chances that a precursor reacts at a collision were 4.2 decades off, too high in 8, which misses, and is no better than guessing one value for all (rev-vdW-DF2 was 4.0 decades off, too high in 8, and misses). About half of those references are our estimates from the dose that saturates a face, whereas the calculation is for its best site. The 12 chances that H₂ or CH₄ reacts at a collision with a metal were 1.6 decades off, too high in 12, which passes (rev-vdW-DF2 was 1.0 decades off, too high in 10, and passes). The 43 full layers' densities were 27% off, which misses. On metals the outcome was right for 42 of 43 molecules that react on heating, and 18 of 27 that leave whole, which misses. Another 5 of its slowest cases hadn't ended. No rate was checked for a precursor of Mo, Ru or Hf, on a native oxide, or for any precursor on a layer. These are calculated steps on ideal slabs, and no forecast of whether or where a film grows, even where the methods agree. A rule that we built on such steps called 22 of 50 published cases of selective deposition rightly (44%), where always saying “no selectivity” gets 25."], "members": [{"member": "H₂ [hydrogen]", "note": "C₄H₉S* + H₂ → BuSH + H*. Its top is the highest structure on the lowest way through all that DFT's search calculated, and may be no true saddle. Its top has no imaginary vibration among the atoms that were moved, so it's very flat, or needs more of the face to move. Where a top has no imaginary vibration, its softest one is taken as the reaction's. D3's coefficients for Mo switch near these structures, by a step of about 0.18 eV for each such atom, so HSE06-D3(BJ)'s values are less sure. The layer is crowded, in that its weakest molecule gains up to 0.3 eV less than a lone one in r²SCAN+rVV10. Any one molecule's loss can relieve that, so a fast loss may only thin the layer.", "r²SCAN+rVV10": 1.35, "rev-vdW-DF2": 1.43, "optB88-vdW": 1.44, "HSE06-D3(BJ)": 1.45}]}, {"quantity": "the fastest reaction's effective free-energy barrier G at 250 °C and 10 Pa, in eV, such that its rate for a site is (kT/h) exp(−G/kT)", "methods_and_checks": ["Each member is the first loss from one small, full layer, of a molecule from its better-held half (or of the nearest pairs, for a disulfide). A molecule's going back as it came is left out of the losses by heat. Which sorts were searched depends on what lies near those molecules, such as a proton of the face's, so a difference between members may be their packings' doing. A lower path, or another reaction altogether, may exist. Plane-wave PAW DFT on slabs in the DFT code. Learned potentials proposed the structures, r²SCAN+rVV10 converged them, and any other method is a single point on those. Energies have no zero-point terms. The fastest of the searched reactions is taken for each member, by transition-state theory at 250 °C and 10 Pa, so its sort can change along the series. No rate can exceed the gas's collisions with a site. A star marks what is bound to the surface, and an amorphous face is one small patch, whose sites may not be typical. A product can fall back until its by-product leaves, or until a further step uses it up, which is assumed to take a second. An H atom that splits off an arriving molecule on a metal is assumed not to return. This method's transition states missed our check against measurements: r²SCAN+rVV10 put 18 of 19, mostly of small molecules on silicon and metals, lower against the gas than experiments do, and was off by 0.38 eV on average (76% of their mean size, or 3.7 decades in a rate at 250 °C), and rev-vdW-DF2 by 0.30 eV (59%). A second check judged r²SCAN+rVV10's mean errors by pass marks that we fixed beforehand. Its measurements are mostly of small molecules, and its desorptions mostly of weakly bound ones, near 200 K. The 55 free-energy barriers to desorption from metals were 22% off, mostly too high, which passes, but is no better than guessing one value for all (rev-vdW-DF2 was 30% off, mostly too low, and misses). Without Au and Ag r²SCAN+rVV10's error is 32%, which would miss. The 31 on bare oxides and graphite were 18% off, which passes (rev-vdW-DF2 was 29% off, and misses). The 20 prefactors of desorption were 1.5 decades off, mostly too high, which only just passes, but is no better than guessing one value for all. The 16 free-energy barriers to a first reaction on metals were 26% off, mostly too low, which misses (rev-vdW-DF2 was 26% off, mostly too low, and misses). The 14 free-energy barriers to a layer's decomposition on metals were 51% off, mostly too high, which misses, and is no better than guessing one value for all (rev-vdW-DF2 was 50% off, and misses). The worst was four times too high, in a perfect layer that left its fragments no free site, and 3 more layers gave no value. The 10 chances that a precursor reacts at a collision were 4.2 decades off, too high in 8, which misses, and is no better than guessing one value for all (rev-vdW-DF2 was 4.0 decades off, too high in 8, and misses). About half of those references are our estimates from the dose that saturates a face, whereas the calculation is for its best site. The 12 chances that H₂ or CH₄ reacts at a collision with a metal were 1.6 decades off, too high in 12, which passes (rev-vdW-DF2 was 1.0 decades off, too high in 10, and passes). The 43 full layers' densities were 27% off, which misses. On metals the outcome was right for 42 of 43 molecules that react on heating, and 18 of 27 that leave whole, which misses. Another 5 of its slowest cases hadn't ended. No rate was checked for a precursor of Mo, Ru or Hf, on a native oxide, or for any precursor on a layer. These are calculated steps on ideal slabs, and no forecast of whether or where a film grows, even where the methods agree. A rule that we built on such steps called 22 of 50 published cases of selective deposition rightly (44%), where always saying “no selectivity” gets 25."], "members": [{"member": "H₂ [hydrogen]", "note": "C₄H₉S* + H₂ → BuSH + H*. Its top is the highest structure on the lowest way through all that DFT's search calculated, and may be no true saddle. Its top has no imaginary vibration among the atoms that were moved, so it's very flat, or needs more of the face to move. Where a top has no imaginary vibration, its softest one is taken as the reaction's. In r²SCAN+rVV10 that rate is 10^-10.3 s⁻¹. D3's coefficients for Mo switch near these structures, by a step of about 0.18 eV for each such atom, so HSE06-D3(BJ)'s values are less sure. The layer is crowded, in that its weakest molecule gains up to 0.3 eV less than a lone one in r²SCAN+rVV10. Any one molecule's loss can relieve that, so a fast loss may only thin the layer.", "r²SCAN+rVV10": 2.42, "rev-vdW-DF2": 2.5, "optB88-vdW": 2.47, "HSE06-D3(BJ)": 2.5}]}]}